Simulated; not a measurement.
{"conductor": "Ir (fcc)", "boundary": "Σ5 (001) twist boundary", "disorientation_deg": 36.9, "guest": "B", "series": ["The resistance that guests add to the Σ5 (001) twist boundary of Ir (fcc)", "The resistance that B adds to conductors' grain boundaries"], "method": "Landauer transmission at zero bias between two semi-infinite perfect crystals, from plane-wave PAW DFT in our DFT code, in r²SCAN, PBEsol, LAK (the meta-GGA of Lebeda, Aschebrock and Kümmel) and PBEsol+SOC (with spin–orbit coupling), all on one structure. The junction's potential comes from a slab of 141 atoms, with about 15 Å or more of each crystal, k-points that span 38 Å or more, a Gaussian smearing of 0.1 eV and no search for lower electronic states. Each crystal's potential comes from a bulk run of its own. The plane waves fade out smoothly around 570 eV in r²SCAN, 330 eV in PBEsol, 570 eV in LAK and 330 eV in PBEsol+SOC. The conductance per area, G, is averaged over the electrons' energies at 300 K, with the atoms at rest, and is summed over 712 inequivalent k-points in r²SCAN, which the program refined. With G₁ and G₂ the perfect crystals' ballistic conductances, the specific resistance is 1/G − (1/G₁ + 1/G₂)/2, a formula that takes the arriving electrons' directions to be randomised. 1 fΩ m² is 10⁻¹⁵ Ω m². Those sizes and methods are of the cell with 2.71 guests per nm². The clean boundary has the same cutoffs, in its own repeat.", "structure_found_by": "The clean boundary is flat, ordered and at 0 K. 1,067 trials on interatomic potentials, ranked by the learned potential PET-MAD, proposed its forms. r²SCAN relaxed the best in a periodic bicrystal, whose boundaries are about 14 Å apart, and this is the lowest that ended soundly, or the simplest that ties with it. It was then set between two perfect crystals at r²SCAN's lattice, which were held at the offset of that bicrystal's grains, and r²SCAN relaxed the 23 Å between them again, in a slab with about 7 Å or more of each. At 1.35 guests per nm², a learned potential proposed the guest's sites, r²SCAN relaxed 9 of them, and the lowest sound one was taken. Each denser cell starts from that site in a smaller repeat, with no new search, so it needn't be the lowest form at its coverage, and whether it would form wasn't calculated. Every cell was relaxed as a bicrystal with guests at one of its two boundaries, whose grains could part and slide, and then between perfect crystals as the clean one was. The guests are an ordered array, and not a random one. The dilute guest had no moment over 0.1 μB, so no cell has spin.", "tests": "On 15 ordered grain boundaries in 11 conductors, 25 Å of each crystal in the slab changed the resistance by at most 0.5%. Relaxing a region about 10 Å thicker around each of those boundaries changed its resistance by at most 2%. As a second code, SIESTA with TBtrans repeated 200 of our smaller ordered boundaries in PBEsol, on the same structures and by the same formula. Of those, 95 had a guest, and 183 were drawn at random. It gave no result on 2 more. Our DFT code's whole resistance differed from SIESTA's by a median 1.3%, and by at most 20%. In seven null tests, in which the guest was the host's own atom in a shaken supercell, the resistance came within 1.5% of the clean boundary's, and our margin for a real change is twice that. Without the refined run, what the guests add in the main method moved by a median 0.2% of the clean boundary's resistance, and by at most 3%, in 51 cells of 19 cases. A null test at copper's coherent twin was then 3.6% off, so without that run the margin is 7% at a boundary that reflects under a tenth.", "lab_check": "We found no usable measurement of what a known amount of an impurity adds to a boundary's resistance. On elemental metals' clean boundaries this method missed its lab check, as in earlier studies, since real polycrystals resisted up to several times as much.", "the_dilute_site": {"about": "In r²SCAN, PBEsol and RPBE, on r²SCAN's structures, scaled to each method's lattice, at a fixed length and at 0 K. A negative energy favours the boundary over the guest's lowest site in the bulk. In 20 tests, twice the area moved such an energy by about 0.04 eV on average (3 to 6% of the mean size), and by 0.2 eV at most. The lab check above isn't of these energies.", "sort": "an added atom", "distance_from_the_boundary's_plane_A": 0.41, "segregation_energy_eV": {"r²SCAN": -1.37, "PBEsol": -1.49, "RPBE": -1.25}}, "by_coverage": [{"guests_per_nm2": 1.35, "guests'_spacing_along_their_rows_and_between_those_A": [8.6, 8.6], "doubts": ["Some of these results are doubtful; see the notes after them."], "results": {"r²SCAN": {"specific_resistance_fOhm_m2": 0.624, "conductance_per_fOhm_m2": 0.895, "perfect_crystal's_ballistic_conductance_per_fOhm_m2": 2.03, "percent_of_channels_reflected": 55.9, "percent_that_must_reflect_for_want_of_a_channel_at_the_same_wavevector_of_this_cell": 3.0, "program's_estimate_of_the_k_sum's_error_in_the_conductance_percent": 0.7}, "PBEsol": {"specific_resistance_fOhm_m2": 0.617, "conductance_per_fOhm_m2": 0.9035, "perfect_crystal's_ballistic_conductance_per_fOhm_m2": 2.04, "percent_of_channels_reflected": 55.7, "percent_that_must_reflect_for_want_of_a_channel_at_the_same_wavevector_of_this_cell": 3.0, "program's_estimate_of_the_k_sum's_error_in_the_conductance_percent": 0.7}, "LAK": {"specific_resistance_fOhm_m2": 0.648, "conductance_per_fOhm_m2": 0.8691, "perfect_crystal's_ballistic_conductance_per_fOhm_m2": 1.99, "percent_of_channels_reflected": 56.4, "percent_that_must_reflect_for_want_of_a_channel_at_the_same_wavevector_of_this_cell": 3.0, "program's_estimate_of_the_k_sum's_error_in_the_conductance_percent": 0.7}, "PBEsol+SOC": {"specific_resistance_fOhm_m2": 0.628, "conductance_per_fOhm_m2": 0.8711, "perfect_crystal's_ballistic_conductance_per_fOhm_m2": 1.92, "percent_of_channels_reflected": 54.7, "percent_that_must_reflect_for_want_of_a_channel_at_the_same_wavevector_of_this_cell": 4.0, "program's_estimate_of_the_k_sum's_error_in_the_conductance_percent": 0.5}}, "clean_boundary's_specific_resistance_fOhm_m2": {"r²SCAN": 0.604, "PBEsol": 0.601, "LAK": 0.623, "PBEsol+SOC": 0.612}, "added_resistance_fOhm_m2": {"r²SCAN": 0.02, "PBEsol": 0.016, "LAK": 0.025, "PBEsol+SOC": 0.016}, "added_as_percent_of_the_clean": {"r²SCAN": 3, "PBEsol": 3, "LAK": 4, "PBEsol+SOC": 3}, "agreement": "The change is within our margin of 3% in some of the methods.", "in_r²SCAN": {"guest's_neighbours_within_1.25_times_its_shortest_bonds_A": {"Ir": [2.1, 2.1, 2.11, 2.11, 2.18, 2.31]}, "widening_over_the_clean_boundary_A": 0.06, "grains'_slide_from_the_start_A": 0.05, "largest_change_in_a_distance_under_3.5_A_from_the_start_A": 0.02, "guest's_Bader_charge_e": 0.35}, "notes_on_the_results": {"doubts": ["In r²SCAN and PBEsol and LAK and PBEsol+SOC this cell or the clean one lacks the second, refined self-consistent run, so their difference is less sure."]}}, {"guests_per_nm2": 2.71, "guests'_spacing_along_their_rows_and_between_those_A": [6.1, 6.1], "doubts": ["Some of these results are doubtful; see the notes after them."], "results": {"r²SCAN": {"specific_resistance_fOhm_m2": 0.638, "conductance_per_fOhm_m2": 0.8837, "perfect_crystal's_ballistic_conductance_per_fOhm_m2": 2.03, "percent_of_channels_reflected": 56.4, "percent_that_must_reflect_for_want_of_a_channel_at_the_same_wavevector_of_this_cell": 6.0, "program's_estimate_of_the_k_sum's_error_in_the_conductance_percent": 0.5}, "PBEsol": {"specific_resistance_fOhm_m2": 0.629, "conductance_per_fOhm_m2": 0.8936, "perfect_crystal's_ballistic_conductance_per_fOhm_m2": 2.04, "percent_of_channels_reflected": 56.2, "percent_that_must_reflect_for_want_of_a_channel_at_the_same_wavevector_of_this_cell": 6.0, "program's_estimate_of_the_k_sum's_error_in_the_conductance_percent": 0.5}, "LAK": {"specific_resistance_fOhm_m2": 0.664, "conductance_per_fOhm_m2": 0.8573, "perfect_crystal's_ballistic_conductance_per_fOhm_m2": 1.99, "percent_of_channels_reflected": 57.0, "percent_that_must_reflect_for_want_of_a_channel_at_the_same_wavevector_of_this_cell": 7.0, "program's_estimate_of_the_k_sum's_error_in_the_conductance_percent": 0.6}, "PBEsol+SOC": {"specific_resistance_fOhm_m2": 0.641, "conductance_per_fOhm_m2": 0.8614, "perfect_crystal's_ballistic_conductance_per_fOhm_m2": 1.92, "percent_of_channels_reflected": 55.2, "percent_that_must_reflect_for_want_of_a_channel_at_the_same_wavevector_of_this_cell": 6.0, "program's_estimate_of_the_k_sum's_error_in_the_conductance_percent": 0.5}}, "clean_boundary's_specific_resistance_fOhm_m2": {"r²SCAN": 0.604, "PBEsol": 0.601, "LAK": 0.623, "PBEsol+SOC": 0.612}, "added_resistance_fOhm_m2": {"r²SCAN": 0.034, "PBEsol": 0.028, "LAK": 0.041, "PBEsol+SOC": 0.029}, "added_as_percent_of_the_clean": {"r²SCAN": 6, "PBEsol": 5, "LAK": 7, "PBEsol+SOC": 5}, "agreement": "All 4 methods with a value have it raise the resistance, by 5% to 7%.", "in_r²SCAN": {"guest's_neighbours_within_1.25_times_its_shortest_bonds_A": {"Ir": [2.1, 2.11, 2.12, 2.12, 2.18, 2.29]}, "widening_over_the_clean_boundary_A": 0.12, "grains'_slide_from_the_start_A": 0.14, "largest_change_in_a_distance_under_3.5_A_from_the_start_A": 0.12, "guest's_Bader_charge_e": 0.35}, "notes_on_the_results": {"doubts": ["In r²SCAN and PBEsol and LAK and PBEsol+SOC this cell or the clean one lacks the second, refined self-consistent run, so their difference is less sure."]}}], "the_boundary": {"about": "In r²SCAN, for the clean boundary in the periodic bicrystal. A bond joins atoms within 3.28 Å. An atom is disturbed if its neighbours lie, as a root mean square, over a tenth of the shortest bond from their places in either grain.", "lattice_constants_A": [3.845, 3.845, 3.845], "energy_J_m2": 1.34, "excess_volume_A3_per_A2": 0.26, "repeat's_area_A2": 37.0, "the_boundary's_plane_is": "no mirror or glide plane", "disturbed_atoms_per_nm2": 27.1, "net_bonds_missing_per_nm2": 21.6, "shortest_distances_A": {"bicrystal": {"Ir–Ir": 2.5}, "bulk": {"Ir–Ir": 2.72}}}, "structure_at_2.71_guests_per_nm2": {"guest's_place_among_the_atoms_between_counted_from_0": 30, "repeat_in_the_plane_A": [[6.0794, 0.0, 0.0], [0.0, 6.0794, 0.0]], "lower_crystal": {"fills_the_heights_below_A": 2.057, "vectors_A": [[-1.2159, 2.4318, 0.0], [-2.4318, -1.2159, 0.0], [1.8238, -0.6079, 1.9225]], "atoms_A": [["Ir", 5.479, 4.257, 6.863]]}, "atoms_between_A": [["Ir", 1.831, 5.475, 3.017], ["Ir", 5.481, 4.257, 3.017], ["Ir", 3.047, 3.043, 3.014], ["Ir", 0.614, 1.825, 3.02], ["Ir", 4.263, 0.609, 3.017], ["Ir", 3.655, 4.867, 4.938], ["Ir", 1.223, 3.649, 4.932], ["Ir", 4.871, 2.433, 4.933], ["Ir", 2.439, 1.217, 4.932], ["Ir", 0.008, 0.001, 4.939], ["Ir", 4.265, 0.617, 6.86], ["Ir", 0.624, 1.825, 6.862], ["Ir", 5.47, 4.261, 6.862], ["Ir", 1.829, 5.462, 6.866], ["Ir", 3.05, 3.039, 6.858], ["Ir", 2.443, 1.218, 8.781], ["Ir", 0.015, 0.003, 8.789], ["Ir", 1.21, 3.65, 8.788], ["Ir", 3.658, 4.872, 8.792], ["Ir", 4.882, 2.434, 8.791], ["Ir", 3.053, 3.036, 10.684], ["Ir", 0.609, 1.821, 10.687], ["Ir", 1.831, 5.475, 10.694], ["Ir", 4.263, 0.602, 10.707], ["Ir", 5.482, 4.283, 10.73], ["Ir", 3.624, 4.845, 12.568], ["Ir", 4.811, 2.44, 12.596], ["Ir", 2.493, 1.186, 12.599], ["Ir", 1.249, 3.655, 12.601], ["Ir", 6.034, 5.943, 12.945], ["B", 0.65, 1.811, 13.428], ["Ir", 3.002, 3.003, 14.665], ["Ir", 1.734, 0.541, 14.993], ["Ir", 4.157, 5.427, 14.991], ["Ir", 0.503, 4.212, 14.996], ["Ir", 5.367, 1.762, 15.03], ["Ir", 4.74, 3.58, 16.834], ["Ir", 2.332, 4.791, 16.84], ["Ir", 1.123, 2.381, 16.854], ["Ir", 3.514, 1.152, 16.868], ["Ir", 5.974, 6.015, 16.87], ["Ir", 4.137, 5.408, 18.773], ["Ir", 5.364, 1.768, 18.773], ["Ir", 2.929, 2.974, 18.775], ["Ir", 0.495, 4.183, 18.775], ["Ir", 1.713, 0.533, 18.79], ["Ir", 4.751, 3.591, 20.701], ["Ir", 3.547, 1.155, 20.698], ["Ir", 1.106, 2.357, 20.701], ["Ir", 2.315, 4.795, 20.702], ["Ir", 5.971, 6.013, 20.707], ["Ir", 0.499, 4.19, 22.63], ["Ir", 5.362, 1.759, 22.631], ["Ir", 4.145, 5.406, 22.628], ["Ir", 2.93, 2.975, 22.623], ["Ir", 1.716, 0.544, 22.631], ["Ir", 2.323, 4.798, 24.546], ["Ir", 1.107, 2.368, 24.545], ["Ir", 5.969, 6.015, 24.549], ["Ir", 4.754, 3.58, 24.546], ["Ir", 3.537, 1.15, 24.545]], "upper_crystal": {"fills_the_heights_above_A": 25.506, "vectors_A": [[-2.4318, 1.2159, 0.0], [-1.2159, -2.4318, 0.0], [1.8238, 0.6079, 1.9225]], "atoms_A": [["Ir", 4.754, 3.582, 20.7]]}}, "run_times": ["r²SCAN relaxation between two leads, in our DFT code (100 atoms): 26 s on one H200.", "r²SCAN relaxation of a bicrystal and its third vector, in our DFT code, 2 runs (140 to 141 atoms): 241 to 469 s each on 32 vCPUs (AMD EPYC 9755, Intel Xeon).", "r²SCAN relaxation between two leads, in our DFT code, 2 runs (101 to 201 atoms): 297 to 1,187 s each on 32 vCPUs (AMD EPYC, Intel Xeon).", "r²SCAN transmission in our DFT code, in which at least one calculation stopped for want of memory: 891 s on 32 vCPUs (AMD EPYC).", "r²SCAN transmission in our DFT code, 2 runs (140 to 281 atoms): 175 to 587 s each on one H100.", "PBEsol transmission in our DFT code, 3 runs (140 to 281 atoms): 2,920 to 11,085 s each on 32 vCPUs (AMD EPYC 9755, Intel Xeon).", "LAK transmission in our DFT code, in which at least one calculation stopped for want of memory: 396 s on 32 vCPUs (Intel Xeon).", "LAK transmission in our DFT code, 2 runs (140 to 281 atoms): 201 to 649 s each on one H100.", "PBEsol+SOC transmission in our DFT code, 3 runs (140 to 281 atoms): 736 to 2,898 s each on one H100.", "r²SCAN relaxation of a bicrystal and its third vector, in our DFT code, 2 runs (70 to 71 atoms): 140 to 234 s each on 16 vCPUs (Intel Xeon 6975P-C).", "r²SCAN transmission in our DFT code (141 atoms): 2,134 s on 32 vCPUs (AMD EPYC).", "LAK transmission in our DFT code (141 atoms): 3,563 s on 32 vCPUs (Intel Xeon)."]}